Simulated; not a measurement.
{"formula": "TiPt3", "space_group": "Pmmn", "property": "Bader charges", "method": {"name": "r²SCAN, with Bader's analysis of the density", "program": "our DFT code", "known_error": "In our tests on over 100 crystals, our DFT code's and VASP's mean charges of an element differed by 0.01 e in the median, and by about 0.3 e at most, in perchlorates, where our DFT code's match a calculation with all the electrons."}, "notes": ["A Bader charge is not an oxidation state: in a salt it's usually smaller, and in an alloy it also counts how the atoms share the space.", "Our own script averages the atoms' charges, and gives any maximum of the density on a bond between two like atoms of a non-metal or metalloid to those atoms.", "Electrons between the atoms, as in an electride, count as an atom's unless the density has a maximum there.", "The values leave out spin–orbit coupling."], "values": {"mean_charges_e": {"Ti": 1.68, "Pt": -0.56}, "mean_basin_volumes_Å3": {"Ti": 8.8, "Pt": 17.2}}, "structure": {"origin_choice": 2, "cell": {"a": 4.446, "b": 5.567, "c": 4.884}, "sites": [["Ti", "2a", 0.25, 0.25, 0.1643], ["Pt", "2b", 0.25, 0.75, 0.1678], ["Pt", "4e", 0.25, 0.0024, 0.6703]], "relaxed_in": "r²SCAN", "starting_structure": "a calculated one from the Alexandria database"}, "ground_state": {"method": "r²SCAN", "program": "our DFT code", "energy_above_hull_meV_per_atom": 42, "magnetic_order": "none"}, "notes_on_the_results": {"notes": ["The remaining notes are on the crystal's structure and ground state.", "The crystal lies 42 meV per atom above another structure of this formula, one from the Materials Project in space group P-3m1."]}, "run_times": {"this_property": ["Our DFT code, r²SCAN single point with Bader charges (8 atoms, 756 k-points): 21 s on 4 vCPUs (AMD EPYC)."]}}